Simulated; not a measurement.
{"series": "IrO(hfac)* → Ir(hfac)* + O* (hfac is hexafluoroacetylacetonate, C5HO2F6), on the clean faces of conductors", "what_changes": "the face", "about": "These values are gathered from the members' own records, and the series may have further members that aren't given here. A pair of members is compared in the methods that have both. The methods disagree on it if two put it in opposite orders, each by more than any stated margin, and it's otherwise too close to tell if one is within that margin. Signs are counted likewise. A percentage is null where the mean size is within the margin. Agreement between methods doesn't show that they're right.", "quantities": [{"quantity": "the reaction's energy, in eV", "methods_and_checks": ["Plane-wave PAW DFT. rev-vdW-DF2 made the structures and vibrations, from starts that learned potentials proposed, and r²SCAN+rVV10, optB88-vdW and RPBE are single points on those structures. optB88-vdW is close kin to rev-vdW-DF2, so their agreement shows little, and RPBE has no dispersion, so it binds large fragments too weakly. A star marks what is adsorbed. Each fragment is alone in its cell on a clean face, where a film that grows is crowded and rough. Energies are electronic, with no zero-point energy unless they say so. Against 9 binding energies of H, O and small molecules on Ru, Rh and Ir, derived from measurements, the mean absolute error was 0.33 eV (29% of the mean size) in rev-vdW-DF2, 0.49 (43%) in r²SCAN+rVV10, 0.33 (29%) in optB88-vdW and 0.29 (25%) in RPBE. In rev-vdW-DF2, all of them were too strong. RPBE's error is mostly that of NH₃ and two alkanes, which it binds too weakly or not at all. In rev-vdW-DF2, 7 differences between them of over 0.2 eV (0.61 on average) were 25% off, and 100% had the right sign. So rev-vdW-DF2 missed our pass mark (0.2 eV and 25%, with differences under 50% off and 85% right in sign). Trends between faces are barely tested. No measured case had a halogen, a precursor or a large ligand, or was on Mo or a compound. In all 26 whole reactions that were checked against tabulated enthalpies (of metal halides, carbonyls and RuO₄), all four methods put the way from the gaseous precursor to the film too far uphill, by a mean 1.6 to 1.9 eV a molecule (47% to 57% of the mean size). Their spread doesn't show this error, and how it's shared among the steps is unknown."], "members": [{"member": "Ir(100)", "rev-vdW-DF2": -0.04, "r²SCAN+rVV10": -0.14, "optB88-vdW": -0.05, "RPBE": 0.01}, {"member": "Ir(111)", "rev-vdW-DF2": -0.03, "r²SCAN+rVV10": 0.26, "optB88-vdW": -0.08, "RPBE": -1.52}, {"member": "Ir(211)", "rev-vdW-DF2": -0.66, "r²SCAN+rVV10": -0.76, "optB88-vdW": -0.58, "RPBE": -0.69}], "agreement": {"margin": 0.05, "all methods but RPBE": {"on_each_member's_sign": {"agree": 1, "disagree": 1, "too_close_to_tell": 1}, "on_each_pair's_order": {"agree": 2, "disagree": 0, "too_close_to_tell": 1}}, "all methods": {"on_each_member's_sign": {"agree": 1, "disagree": 1, "too_close_to_tell": 1}, "on_each_pair's_order": {"agree": 1, "disagree": 2}}, "r²SCAN+rVV10 against rev-vdW-DF2": {"on_each_member's_sign": {"agree": 1, "disagree": 0, "too_close_to_tell": 2}, "on_each_pair's_order": {"agree": 2, "disagree": 0, "too_close_to_tell": 1}, "mean_difference": 0.03, "mean_absolute_difference_as_percent_of_the_mean_size": 67.1, "mean_absolute_difference_in_changes_between_members_as_percent_of_their_mean_size": 61.9}, "optB88-vdW against rev-vdW-DF2": {"on_each_member's_sign": {"agree": 1, "disagree": 0, "too_close_to_tell": 2}, "on_each_pair's_order": {"agree": 2, "disagree": 0, "too_close_to_tell": 1}, "mean_difference": 0.00667, "mean_absolute_difference_as_percent_of_the_mean_size": 19.2, "mean_absolute_difference_in_changes_between_members_as_percent_of_their_mean_size": 20.6}, "RPBE against rev-vdW-DF2": {"on_each_member's_sign": {"agree": 1, "disagree": 0, "too_close_to_tell": 2}, "on_each_pair's_order": {"agree": 1, "disagree": 1, "too_close_to_tell": 1}, "mean_difference": -0.49, "mean_absolute_difference_as_percent_of_the_mean_size": 215.1, "mean_absolute_difference_in_changes_between_members_as_percent_of_their_mean_size": 244.4}}}, {"quantity": "the barrier, as the rise from the reactants to the highest of them, the top and the products, in eV", "methods_and_checks": ["Plane-wave PAW DFT. rev-vdW-DF2 made the structures and vibrations, from starts that learned potentials proposed, and r²SCAN+rVV10, optB88-vdW and RPBE are single points on those structures. optB88-vdW is close kin to rev-vdW-DF2, so their agreement shows little, and RPBE has no dispersion, so it binds large fragments too weakly. A star marks what is adsorbed. Each fragment is alone in its cell on a clean face, where a film that grows is crowded and rough. Energies are electronic, with no zero-point energy unless they say so. Against 15 barriers of small molecules on Ru, Rh, Ir and NiAl, derived from measurements (three are those of functionals that match molecular beams, one of them RPBE), the mean absolute error was 0.41 eV (46% of the mean size) in rev-vdW-DF2, 0.50 (55%) in r²SCAN+rVV10, 0.35 (39%) in optB88-vdW and 0.16 (18%) in RPBE. On average rev-vdW-DF2 put the 7 from the gas 0.56 eV (77%) too low, the 5 splittings on the surface 0.29 eV (31%) too low and the 3 recombinations 0.28 eV (22%) too high. In rev-vdW-DF2, 29 differences between them of over 0.2 eV (0.87 on average) were 58% off, and 86% had the right sign. So rev-vdW-DF2 missed our pass mark (0.2 eV and 25%, with differences under 50% off and 85% right in sign). RPBE met it. Trends between faces are barely tested. No measured case had a halogen, a precursor or a large ligand, or was on Mo or a silicide. In all 26 whole reactions that were checked against tabulated enthalpies (of metal halides, carbonyls and RuO₄), all four methods put the way from the gaseous precursor to the film too far uphill, by a mean 1.6 to 1.9 eV a molecule (47% to 57% of the mean size). Their spread doesn't show this error, and how it's shared among the steps is unknown."], "members": [{"member": "Ir(100)", "rev-vdW-DF2": 0.75, "r²SCAN+rVV10": 0.69, "optB88-vdW": 0.73, "RPBE": 0.84}, {"member": "Ir(111)", "rev-vdW-DF2": 0.68, "r²SCAN+rVV10": 1.03, "optB88-vdW": 0.63, "RPBE": 0.0}, {"member": "Ir(211)", "rev-vdW-DF2": 0.67, "r²SCAN+rVV10": 0.64, "optB88-vdW": 0.73, "RPBE": 0.77}], "agreement": {"margin": 0.05, "all methods but RPBE": {"on_each_member's_sign": {"agree": 3, "disagree": 0}, "on_each_pair's_order": {"agree": 0, "disagree": 2, "too_close_to_tell": 1}}, "all methods": {"on_each_member's_sign": {"agree": 2, "disagree": 0, "too_close_to_tell": 1}, "on_each_pair's_order": {"agree": 0, "disagree": 2, "too_close_to_tell": 1}}, "r²SCAN+rVV10 against rev-vdW-DF2": {"on_each_member's_sign": {"agree": 3, "disagree": 0}, "on_each_pair's_order": {"agree": 0, "disagree": 1, "too_close_to_tell": 2}, "mean_difference": 0.0867, "mean_absolute_difference_as_percent_of_the_mean_size": 21.0, "mean_absolute_difference_in_changes_between_members_as_percent_of_their_mean_size": 512.5}, "optB88-vdW against rev-vdW-DF2": {"on_each_member's_sign": {"agree": 3, "disagree": 0}, "on_each_pair's_order": {"agree": 1, "disagree": 0, "too_close_to_tell": 2}, "mean_difference": -0.00333, "mean_absolute_difference_as_percent_of_the_mean_size": 6.2, "mean_absolute_difference_in_changes_between_members_as_percent_of_their_mean_size": 137.5}, "RPBE against rev-vdW-DF2": {"on_each_member's_sign": {"agree": 2, "disagree": 0, "too_close_to_tell": 1}, "on_each_pair's_order": {"agree": 2, "disagree": 0, "too_close_to_tell": 1}, "mean_difference": -0.163, "mean_absolute_difference_as_percent_of_the_mean_size": 41.4, "mean_absolute_difference_in_changes_between_members_as_percent_of_their_mean_size": 975.0}}}]}